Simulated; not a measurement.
{"formula": "Cu2CdGeS4", "space_group": "I-42m", "property": "second-order optical susceptibility", "method": {"name": "r²SCAN perturbation theory to third order, for the electrons at low frequency with the ions held", "program": "The DFT code, with our own scripts for the figures over directions", "known_error": "In our tests on CdTe, ZnGeP₂, GaAs and ZnO, whose gaps in r²SCAN are under 1.5 eV, the largest entries were 1.2, 1.2, 1.35 and 3.2 times those measured with infrared light (ZnO's by Zu et al., arXiv:2304.14532), and a smaller entry was far rougher."}, "notes": ["The response has local fields but no excitons, and keeps r²SCAN's own gap, which is about 0.8 eV on its k-mesh, though a mesh can miss the band edges.", "d is half of χ⁽²⁾, in Voigt's notation with x, y and z along a, b and c. Symmetry, and Kleinman's at low frequency, gives the entries that aren't listed, and all change sign in the inverted crystal.", "A powder's d is Kurtz and Perry's root mean square over orientations, which ignores phase matching. The largest d is a size, without its sign.", "Copper's filled 3d levels lie too high in r²SCAN, which often makes the gap far too narrow, so the electrons' response may be several times too large.", "A direction in square brackets is a lattice vector's.", "The remaining notes are on the crystal's structure and ground state.", "r²SCAN puts Cu's and Ag's filled d levels too high, so such a compound's gap is typically 0.6 to 1.1 eV too narrow, and can close."], "structure": {"cell": {"a": 5.495, "c": 10.474}, "sites": [["Cu", "4d", 0, 0.5, 0.25], ["Cd", "2a", 0, 0, 0], ["Ge", "2b", 0, 0, 0.5], ["S", "8i", 0.2267, 0.2267, 0.3663]], "relaxed_in": "r²SCAN", "starting_structure": "a calculated one from the Alexandria database"}, "values": {"powder_d_pm_per_V": 41.3, "largest_d_with_pump_and_harmonic_polarised_alike_pm_per_V": 56.4, "light_polarised_for_that_d": "along [221]", "d_pm_per_V": {"d14": -48.8}, "refractive_indices_for_light_polarised": {"across c": 2.817, "along c": 2.926}, "miller_ratio_pm_per_V": 0.113}, "ground_state": {"method": "r²SCAN", "program": "dft", "energy_above_hull_meV_per_atom": 0, "magnetic_order": "none"}, "notes_on_the_results": {"notes": ["Miller's ratio is the powder's d over the cube of the mean linear susceptibility. The run bounds its own numerical error at 0.01 pm/V in an entry of d."]}, "run_times": {"this_property": ["r²SCAN DFPT Raman tensors and χ⁽²⁾ with their ground state (8 atoms, 5×5×5 k-mesh, 10×10×10 k-mesh for the density and further k-points of its own for the field's response): 5.5 min on 16 vCPUs (AMD EPYC)."]}}